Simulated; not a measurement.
{"formula": "Rb5GaAs2", "space_group": "R-3m", "property": "relaxed structure and formation energy", "method": {"name": "r²SCAN+rVV10", "program": "dft"}, "notes": ["The hull is built from a list of measured and predicted phases of these elements, in the same method. Most of those were relaxed by a learned potential and then loosely by DFT, which in a few left the potential's cell as it was.", "The states at the Fermi level are averaged over about 0.1 eV.", "A label such as Rb1 counts that element's sites, in the structure's order.", "The formation energy is relative to bcc Rb, α-Ga and grey As.", "Our list of phases has no other structure of this formula, so none was compared."], "structure": {"cell": {"a": 5.845, "c": 46.337}, "sites": [["Rb", "3a", 0, 0, 0], ["Rb", "6c", 0, 0, 0.1369], ["Rb", "6c", 0, 0, 0.2508], ["Ga", "3b", 0, 0, 0.5], ["As", "6c", 0, 0, 0.4511]], "relaxed_in": "r²SCAN+rVV10", "before_relaxation": {"source": "a calculated one from the Alexandria database", "space_group": "R-3m", "cell": {"a": 5.954, "c": 46.092}, "sites": [["Rb", "3a", 0, 0, 0], ["Rb", "6c", 0, 0, 0.135], ["Rb", "6c", 0, 0, 0.2526], ["Ga", "3b", 0, 0, 0.5], ["As", "6c", 0, 0, 0.4499]]}}, "values": {"formation_energy_eV_per_atom": -0.352, "energy_above_hull_meV_per_atom": 133, "cohesive_energy_eV_per_atom": 2.02, "band_gap_eV": 0.0, "states_at_fermi_level_per_eV_per_atom": 0.34, "unenhanced_sommerfeld_coefficient_mJ_per_K2_per_mol_of_atoms": 0.8, "density_g_per_cm3": 2.35, "volume_Å3_per_atom": 57.12, "magnetic_order": "none", "dimensions_of_bonding": 3, "is_polar": false, "nearest_neighbours_Å": {"Ga–As": 2.27, "Rb–As": 3.49, "Rb–Rb": 4.21}, "neighbours": {"Rb1": "6 Rb at 5.10 Å", "Rb2": "3 As at 3.49 Å [RbAs₃, with angles of 114°]", "Rb3": "3 As at 3.75 Å and 6 Rb (3 at 4.21 and 3 at 5.10 Å)", "Ga": "2 As at 2.27 Å (180° apart)", "As": "1 Ga at 2.27 Å and 6 Rb (3 at 3.49 and 3 at 3.75 Å)"}, "shortest_distances_of_other_pairs_Å": {"Rb–Ga": 3.64}, "lowest_mixture_of_other_formulas": [{"formula": "Rb6GaAs3", "space_group": "P2_1/m", "share_of_atoms": 0.833, "formation_energy_eV_per_atom": -0.564, "structure_is_by_analogy": true}, {"formula": "Rb", "share_of_atoms": 0.097}, {"formula": "Rb2Ga3", "space_group": "I4/mmm", "share_of_atoms": 0.069, "formation_energy_eV_per_atom": -0.217, "structure_is_by_analogy": true}], "energy_above_that_mixture_meV_per_atom": 133}, "notes_on_the_results": {"notes": ["DFT reaches this structure both by itself and after a learned potential has taken the relaxation's first steps. No distortion of lower symmetry was looked for, except any that an order of spins or orbitals brings, so the crystal may be unstable against one.", "No lower state came from starting with parallel or opposed spins."], "on_the_method": {"known_error": "On compounds with a large volume per atom in our tests, it missed measured formation enthalpies by 0.06 eV per atom and volumes by 1.7% on average. Its competing phases and elements may have used any of our builds. Put on one zero, their energies agreed within 0.13 meV per atom in nine of ten, but about one magnetic run in fifty ended in another state."}}, "run_times": {"relaxation_and_ground_state": ["The learned potential PET-MAD, first guess at the structure, which DFT may not use (8 atoms): 10 s on 4 vCPUs (Intel Xeon).", "r²SCAN+rVV10 single point, 7 runs (8 atoms): from 10 s (100 k-points, light settings) to 42 s (25 k-points, spin-polarised) on 4 vCPUs (Intel Xeon), summing to 2.5 min.", "r²SCAN+rVV10 single point, 3 runs (16 atoms, spin-polarised, light settings): from 20 s (64 k-points) to 29 s (49 k-points) on 16 vCPUs, summing to 71 s.", "r²SCAN+rVV10 relaxation, 4 runs (8 atoms): from 6 s (49 k-points, 4 steps) to 29 s (242 k-points, 6 steps) on 16 vCPUs (Intel Xeon), summing to 61 s.", "r²SCAN+rVV10 single point with band energies (8 atoms, 98 k-points, bands at 80 k-points): 10 s on 16 vCPUs (Intel Xeon).", "Together these used 49 vCPU-minutes."]}}